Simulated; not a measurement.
{"formula": "BaAl4Se7", "space_group": "Pc", "property": "surface energy and band edges", "of": {"face": "(0 0 1)", "terminations": ["Al, with BaSe2 at 0.52 Å beneath it as cut", "Se, with 2 Se at 0.18 Å beneath it as cut"]}, "method": {"name": "r²SCAN+rVV10 on a slab", "program": "dft"}, "notes": ["The cut breaks 4.0 Ba–Se (3.51 to 3.88 Å) and 2.0 Al–Se (2.47 Å) bonds per nm², besides 2.0 Ba–Se (4.03 Å) contacts, for the two new faces together.", "The slab's two sides differ, so its energy and stress are their means, and any pair of numbers is in the order of the terminations.", "The slab is bare and stoichiometric. A learned potential (PET-OMat) chose its cut.", "The remaining notes are on the crystal's structure and ground state.", "The gap in r²SCAN+rVV10 is typically 20 to 30% too narrow, by our tests."], "caution": "Some of these results are doubtful; see the notes after them.", "values": {"mean_surface_energy_J_per_m2": null, "ionisation_energy_eV": null, "electron_affinity_eV": null}, "structure": {"cell": {"a": 7.652, "b": 6.523, "c": 14.704, "beta": 121.17}, "sites": [["Ba", "2a", 0, 0.1444, 0], ["Al", "2a", 0.0739, 0.3452, 0.3184], ["Al", "2a", 0.3296, 0.1345, 0.8209], ["Al", "2a", 0.559, 0.338, 0.3051], ["Al", "2a", 0.5652, 0.4882, 0.0445], ["Se", "2a", 0.0025, -0.0003, 0.2673], ["Se", "2a", 0.2393, 0.394, 0.5025], ["Se", "2a", 0.2402, 0.4791, 0.739], ["Se", "2a", 0.4703, 0.0125, 0.2253], ["Se", "2a", 0.5596, 0.1358, 0.0061], ["Se", "2a", 0.7481, 0.4745, 0.7401], ["Se", "2a", 0.7788, 0.3522, 0.4913]], "relaxed_in": "r²SCAN+rVV10", "starting_structure": "a measured one from the Crystallography Open Database", "slab": {"atoms": 48, "thickness_A": 25.2, "surface_cell": {"a": 6.52, "b": 7.65, "gamma": 90.0}}}, "ground_state": {"method": "r²SCAN+rVV10", "program": "dft", "energy_above_hull_meV_per_atom": 14, "magnetic_order": "none"}, "notes_on_the_results": {"notes": ["As cut, the slab has an electric field inside, from a polar cut or from charge that passes between its sides, and it wasn't relaxed. Another termination of this face needn't have one. Such a field tilts a slab's levels, and makes its energy depend on its thickness. So its figures are unreliable, and none is given as a value."], "on_the_method": {"known_error": "None applies, since it gives no value."}}, "run_times": {"this_property": ["The learned potential PET-OMat, first guess at the structure, which DFT may not use (24 atoms): 13 s on 4 vCPUs (AMD EPYC).", "The learned potential PET-OMat, screening and relaxations of candidate slabs, 7 runs: from 85 s (at most 128 atoms, 1 face) to 4.5 min (at most 128 atoms, 12 faces) on 16 vCPUs, summing to 18 min.", "r²SCAN+rVV10 single point, 35 runs: from 13 s (24 atoms, 24 k-points) to 14 min (144 atoms, 16 k-points, cell with vacuum) on 16 vCPUs (AMD EPYC), summing to 79 min.", "r²SCAN+rVV10 relaxation in a fixed cell, 6 runs (cell with vacuum): from 53 s (48 atoms, 6 k-points, 6 steps) to 4.2 min (72 atoms, 15 k-points, 6 steps) on 16 vCPUs (AMD EPYC), summing to 11 min.", "r²SCAN+rVV10 single point with band energies, 2 runs (72 atoms, bands at 17 k-points, cell with vacuum): 3.2 min (6 k-points) and 6.0 min (32 k-points) on 16 vCPUs (AMD EPYC).", "r²SCAN+rVV10 single point with band energies (24 atoms, 18 k-points, bands at 1 k-point): 26 s on 4 vCPUs (AMD EPYC).", "HSE06 single point with band energies (24 atoms, 18 k-points, bands at 2 k-points): 67 s on 32 vCPUs (AMD EPYC).", "HSE06 single point, 2 runs (48 atoms, cell with vacuum): 69 s (2 k-points) and 6.1 min (6 k-points) on 16 vCPUs (AMD EPYC).", "Together these used 34 vCPU-hours.", "These runs were for 9 cuts of its faces together."]}}